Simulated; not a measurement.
{"series": "Guests making the same hops into vacancies of amorphous Ru₄₆W₂₈N₂₆: hop 4, between sites of Ru", "what_changes": "the guest", "about": "These values are gathered from the members' own records, and the series may have further members that aren't given here. A pair of members is compared in the methods that have both. The methods disagree on it if two put it in opposite orders, each by more than any stated margin, and it's otherwise too close to tell if one is within that margin. Signs are counted likewise. A percentage is null where the mean size is within the margin. Agreement between methods doesn't show that they're right.", "quantities": [{"quantity": "the energy of putting the guest on that site, against both elements, in eV", "methods_and_checks": ["Plane-wave PAW DFT, on paths that a learned potential proposed, in cells of 100 to 120 atoms that learned potentials quenched. The other methods are single points on them, and PBEsol's and RPBE's are scaled to their own volumes. This sort of host hasn't been checked. In metallic glasses, changes between guests in the main method's mean activation over the host's own atom missed those in measured activation energies of diffusion by 105% of their size. Sites differ, and one guest's barriers in one host scatter by a median 60% of their mean."], "members": [{"member": "Li", "r²SCAN": -0.36, "PBEsol": -0.29, "RPBE": -0.43}, {"member": "Be", "r²SCAN": -0.44}, {"member": "B", "note": "With no vacancy beside it, the guest slid 1.3 Å off the site.", "r²SCAN": -0.32, "RPBE": -0.36}, {"member": "Na", "r²SCAN": 0.5, "PBEsol": 0.75, "RPBE": 0.65}, {"member": "Mg", "r²SCAN": -0.59, "PBEsol": -0.57}, {"member": "Al", "r²SCAN": -1.54, "PBEsol": -1.5, "RPBE": -1.48}, {"member": "Si", "r²SCAN": -1.2, "PBEsol": -1.39, "RPBE": -1.19}, {"member": "P", "r²SCAN": -1.82, "PBEsol": -1.81, "RPBE": -1.59}, {"member": "K", "note": "The host seems to have settled around this guest, and that gain would count as the guest's."}, {"member": "Ti", "r²SCAN": -2.57, "PBEsol": -2.48, "RPBE": -2.37}, {"member": "V", "r²SCAN": -1.77, "PBEsol": -1.72, "RPBE": -1.66}, {"member": "Cr"}, {"member": "Mn"}, {"member": "Fe"}, {"member": "Co"}, {"member": "Ni"}, {"member": "Cu", "PBEsol": 0.39, "RPBE": 0.34}, {"member": "Zn", "PBEsol": -0.11, "RPBE": -0.11}, {"member": "Ga", "PBEsol": -0.66, "RPBE": -0.57}, {"member": "Ge", "PBEsol": -0.49, "RPBE": -0.31}, {"member": "Y", "r²SCAN": -1.0, "PBEsol": -1.02, "RPBE": -0.92}, {"member": "Zr", "r²SCAN": -2.19, "PBEsol": -2.16, "RPBE": -2.04}, {"member": "Nb", "r²SCAN": -1.79, "PBEsol": -1.75, "RPBE": -1.68}, {"member": "Mo", "r²SCAN": -0.87, "PBEsol": -0.93, "RPBE": -0.85}, {"member": "Rh", "r²SCAN": 0.01, "PBEsol": 0.0, "RPBE": 0.01}, {"member": "Pd", "PBEsol": 0.35, "RPBE": 0.37}, {"member": "Ag", "r²SCAN": 0.38, "PBEsol": 0.32}, {"member": "In", "r²SCAN": -0.42, "RPBE": -0.18}, {"member": "Sn", "r²SCAN": -0.86, "PBEsol": -0.94, "RPBE": -0.68}, {"member": "Sb", "r²SCAN": -0.79, "PBEsol": -0.97, "RPBE": -0.65}, {"member": "La", "r²SCAN": -0.74, "PBEsol": -0.96, "RPBE": -0.67}, {"member": "Hf", "r²SCAN": -2.35, "PBEsol": -2.28, "RPBE": -2.13}, {"member": "Ta", "r²SCAN": -1.93, "PBEsol": -1.87, "RPBE": -1.8}, {"member": "W", "r²SCAN": -0.81, "PBEsol": -0.89, "RPBE": -0.8}, {"member": "Re", "r²SCAN": -0.36, "PBEsol": -0.4, "RPBE": -0.33}, {"member": "Ir", "r²SCAN": 0.13, "PBEsol": 0.11, "RPBE": 0.11}, {"member": "Pt", "PBEsol": 0.14, "RPBE": 0.13}, {"member": "Au", "r²SCAN": -0.07, "PBEsol": -0.09, "RPBE": -0.02}]}, {"quantity": "the guest's binding to the vacancy, positive where they attract, in eV", "methods_and_checks": ["Plane-wave PAW DFT, on paths that a learned potential proposed, in cells of 100 to 120 atoms that learned potentials quenched. The other methods are single points on them, and PBEsol's and RPBE's are scaled to their own volumes. This sort of host hasn't been checked. In metallic glasses, changes between guests in the main method's mean activation over the host's own atom missed those in measured activation energies of diffusion by 105% of their size. Sites differ, and one guest's barriers in one host scatter by a median 60% of their mean."], "members": [{"member": "Li", "note": "The pair falls from its start with hardly any barrier, so that is no resting place."}, {"member": "Be", "note": "Its record lists a doubt.", "r²SCAN": 1.13, "PBEsol": 0.77, "RPBE": 1.02}, {"member": "B", "note": "The vacancy didn't stay open beside this guest."}, {"member": "Na", "note": "The pair falls from its start with hardly any barrier, so that is no resting place."}, {"member": "Mg", "note": "The pair falls from its start with hardly any barrier, so that is no resting place."}, {"member": "Al", "r²SCAN": 0.12, "PBEsol": 0.12, "RPBE": 0.12}, {"member": "Si", "note": "Beside the vacancy the guest led to an arrangement that is lower for the host's own atom too, and that gain would count as binding."}, {"member": "P", "note": "Beside the vacancy the guest led to an arrangement that is lower for the host's own atom too, and that gain would count as binding."}, {"member": "K", "note": "The host seems to have settled around this guest, and that gain would count as the guest's."}, {"member": "Ti", "note": "Its record lists a doubt.", "r²SCAN": 0.27}, {"member": "V", "note": "Its record lists a doubt.", "r²SCAN": 0.18, "PBEsol": 0.12, "RPBE": 0.14}, {"member": "Cr"}, {"member": "Mn"}, {"member": "Fe"}, {"member": "Co"}, {"member": "Ni"}, {"member": "Cu", "RPBE": 0.23}, {"member": "Zn", "RPBE": 0.28}, {"member": "Ga", "RPBE": 0.27}, {"member": "Ge", "r²SCAN": 0.34, "PBEsol": 0.31, "RPBE": 0.39}, {"member": "Y", "note": "Beside the vacancy the guest led to an arrangement that is lower for the host's own atom too, and that gain would count as binding."}, {"member": "Zr", "note": "The pair falls from its start with hardly any barrier, so that is no resting place."}, {"member": "Nb", "note": "Beside the vacancy the guest led to an arrangement that is lower for the host's own atom too, and that gain would count as binding."}, {"member": "Mo", "note": "Beside the vacancy the guest led to an arrangement that is lower for the host's own atom too, and that gain would count as binding."}, {"member": "Rh", "r²SCAN": 0.09, "PBEsol": 0.12, "RPBE": 0.11}, {"member": "Pd", "note": "The pair falls from its start with hardly any barrier, so that is no resting place."}, {"member": "Ag", "note": "Beside the vacancy the guest led to an arrangement that is lower for the host's own atom too, and that gain would count as binding."}, {"member": "In", "note": "The pair falls from its start with hardly any barrier, so that is no resting place."}, {"member": "Sn", "note": "The pair falls from its start with hardly any barrier, so that is no resting place."}, {"member": "Sb", "note": "The pair falls from its start with hardly any barrier, so that is no resting place."}, {"member": "La", "note": "Beside the vacancy the guest led to an arrangement that is lower for the host's own atom too, and that gain would count as binding."}, {"member": "Hf", "note": "The pair falls from its start with hardly any barrier, so that is no resting place."}, {"member": "Ta", "note": "Beside the vacancy the guest led to an arrangement that is lower for the host's own atom too, and that gain would count as binding."}, {"member": "W", "note": "Beside the vacancy the guest led to an arrangement that is lower for the host's own atom too, and that gain would count as binding."}, {"member": "Re", "r²SCAN": 0.04, "PBEsol": -0.02, "RPBE": 0.0}, {"member": "Ir", "r²SCAN": -0.05, "PBEsol": -0.01, "RPBE": -0.05}, {"member": "Pt", "note": "The pair falls from its start with hardly any barrier, so that is no resting place."}, {"member": "Au", "note": "Beside the vacancy the guest led to an arrangement that is lower for the host's own atom too, and that gain would count as binding."}]}, {"quantity": "the hop's barrier, in eV", "methods_and_checks": ["Plane-wave PAW DFT, on paths that a learned potential proposed, in cells of 100 to 120 atoms that learned potentials quenched. The other methods are single points on them, and PBEsol's and RPBE's are scaled to their own volumes. This sort of host hasn't been checked. In metallic glasses, changes between guests in the main method's mean activation over the host's own atom missed those in measured activation energies of diffusion by 105% of their size. Sites differ, and one guest's barriers in one host scatter by a median 60% of their mean."], "members": [{"member": "Li", "note": "The guest hardly rests at its start, as its path rises by under 0.05 eV, on the band or in the single points."}, {"member": "Be", "note": "Its record lists a doubt.", "r²SCAN": 0.65, "PBEsol": 0.69, "RPBE": 0.58}, {"member": "B", "note": "Beside this guest, a host atom (N) moved into the vacancy, so the guest doesn't make this hop."}, {"member": "Na", "note": "The guest hardly rests at its start, as its path rises by under 0.05 eV, on the band or in the single points."}, {"member": "Mg", "note": "The guest hardly rests at its start, as its path rises by under 0.05 eV, on the band or in the single points."}, {"member": "Al", "r²SCAN": 0.59, "PBEsol": 0.55, "RPBE": 0.5}, {"member": "Si", "note": "Its record lists a doubt.", "r²SCAN": 0.88, "PBEsol": 0.72, "RPBE": 0.85}, {"member": "P", "note": "Its record lists a doubt.", "r²SCAN": 0.69, "PBEsol": 0.65, "RPBE": 0.6}, {"member": "K", "note": "From both sites the guest relaxed to within 1 Å of one place, so it makes no hop between them."}, {"member": "Ti", "note": "Its record lists a doubt.", "r²SCAN": 0.11, "PBEsol": 0.1, "RPBE": 0.06}, {"member": "V", "note": "Its record lists a doubt.", "r²SCAN": 0.23, "PBEsol": 0.19}, {"member": "Cr"}, {"member": "Mn"}, {"member": "Fe"}, {"member": "Co"}, {"member": "Ni"}, {"member": "Cu", "r²SCAN": 0.28, "PBEsol": 0.27}, {"member": "Zn", "PBEsol": 0.22, "RPBE": 0.16}, {"member": "Ga", "r²SCAN": 0.21, "RPBE": 0.14}, {"member": "Ge", "r²SCAN": 0.12, "PBEsol": 0.13, "RPBE": 0.1}, {"member": "Y", "note": "Its record lists a doubt.", "r²SCAN": 0.45, "PBEsol": 0.4, "RPBE": 0.36}, {"member": "Zr", "note": "The guest hardly rests at its start, as its path rises by under 0.05 eV, on the band or in the single points."}, {"member": "Nb", "note": "Its record lists a doubt.", "r²SCAN": 0.94, "PBEsol": 0.83, "RPBE": 0.82}, {"member": "Mo", "note": "Its record lists a doubt.", "r²SCAN": 1.21, "PBEsol": 1.09, "RPBE": 1.04}, {"member": "Ru", "RPBE": 0.46}, {"member": "Rh", "r²SCAN": 0.27, "PBEsol": 0.35}, {"member": "Pd", "note": "The guest hardly rests at its start, as its path rises by under 0.05 eV, on the band or in the single points."}, {"member": "Ag", "r²SCAN": 0.11, "PBEsol": 0.08, "RPBE": 0.04}, {"member": "In", "note": "The guest hardly rests at its start, as its path rises by under 0.05 eV, on the band or in the single points."}, {"member": "Sn", "note": "The guest hardly rests at its start, as its path rises by under 0.05 eV, on the band or in the single points."}, {"member": "Sb", "note": "The guest hardly rests at its start, as its path rises by under 0.05 eV, on the band or in the single points."}, {"member": "La", "note": "From both sites the guest relaxed to within 1 Å of one place, so it makes no hop between them."}, {"member": "Hf", "note": "The guest hardly rests at its start, as its path rises by under 0.05 eV, on the band or in the single points."}, {"member": "Ta", "note": "Its record lists a doubt.", "r²SCAN": 1.32, "PBEsol": 1.25, "RPBE": 1.17}, {"member": "W", "r²SCAN": 1.43, "PBEsol": 1.29, "RPBE": 1.23}, {"member": "Re", "r²SCAN": 1.4, "PBEsol": 1.38, "RPBE": 1.16}, {"member": "Ir", "r²SCAN": 0.36, "PBEsol": 0.44, "RPBE": 0.23}, {"member": "Pt", "note": "The guest hardly rests at its start, as its path rises by under 0.05 eV, on the band or in the single points."}, {"member": "Au", "note": "Its record lists a doubt.", "r²SCAN": 0.43, "PBEsol": 0.4, "RPBE": 0.32}]}, {"quantity": "the energy of forming the vacancy beside the guest and making the hop, over that for the host's own atom, in eV", "methods_and_checks": ["Plane-wave PAW DFT, on paths that a learned potential proposed, in cells of 100 to 120 atoms that learned potentials quenched. The other methods are single points on them, and PBEsol's and RPBE's are scaled to their own volumes. This sort of host hasn't been checked. In metallic glasses, changes between guests in the main method's mean activation over the host's own atom missed those in measured activation energies of diffusion by 105% of their size. Sites differ, and one guest's barriers in one host scatter by a median 60% of their mean."], "members": [{"member": "Li", "note": "The guest hardly rests at its start, as its path rises by under 0.05 eV, on the band or in the single points."}, {"member": "Be", "note": "Its record lists a doubt.", "r²SCAN": -1.09, "PBEsol": -0.72, "RPBE": -0.91}, {"member": "B", "note": "Beside this guest, a host atom (N) moved into the vacancy, so the guest doesn't make this hop."}, {"member": "Na", "note": "The guest hardly rests at its start, as its path rises by under 0.05 eV, on the band or in the single points."}, {"member": "Mg", "note": "The guest hardly rests at its start, as its path rises by under 0.05 eV, on the band or in the single points."}, {"member": "Al", "PBEsol": -0.21, "RPBE": -0.07}, {"member": "Si", "note": "Beside the vacancy the guest led to an arrangement that is lower for the host's own atom too, and that gain would count as binding."}, {"member": "P", "note": "Beside the vacancy the guest led to an arrangement that is lower for the host's own atom too, and that gain would count as binding."}, {"member": "K", "note": "From both sites the guest relaxed to within 1 Å of one place, so it makes no hop between them."}, {"member": "Ti", "note": "Its record lists a doubt.", "r²SCAN": -0.78, "PBEsol": -0.8}, {"member": "V", "note": "Its record lists a doubt.", "r²SCAN": -0.56, "PBEsol": -0.57, "RPBE": -0.45}, {"member": "Cr"}, {"member": "Mn"}, {"member": "Fe"}, {"member": "Co"}, {"member": "Ni"}, {"member": "Cu", "PBEsol": -0.56, "RPBE": -0.52}, {"member": "Zn", "PBEsol": -0.66, "RPBE": -0.58}, {"member": "Ga", "PBEsol": -0.67, "RPBE": -0.58}, {"member": "Ge", "r²SCAN": -0.83, "PBEsol": -0.82, "RPBE": -0.74}, {"member": "Y", "note": "Beside the vacancy the guest led to an arrangement that is lower for the host's own atom too, and that gain would count as binding."}, {"member": "Zr", "note": "The guest hardly rests at its start, as its path rises by under 0.05 eV, on the band or in the single points."}, {"member": "Nb", "note": "Beside the vacancy the guest led to an arrangement that is lower for the host's own atom too, and that gain would count as binding."}, {"member": "Mo", "note": "Beside the vacancy the guest led to an arrangement that is lower for the host's own atom too, and that gain would count as binding."}, {"member": "Rh", "r²SCAN": -0.43, "RPBE": -0.4}, {"member": "Pd", "note": "The guest hardly rests at its start, as its path rises by under 0.05 eV, on the band or in the single points."}, {"member": "Ag", "note": "Beside the vacancy the guest led to an arrangement that is lower for the host's own atom too, and that gain would count as binding."}, {"member": "In", "note": "The guest hardly rests at its start, as its path rises by under 0.05 eV, on the band or in the single points."}, {"member": "Sn", "note": "The guest hardly rests at its start, as its path rises by under 0.05 eV, on the band or in the single points."}, {"member": "Sb", "note": "The guest hardly rests at its start, as its path rises by under 0.05 eV, on the band or in the single points."}, {"member": "La", "note": "From both sites the guest relaxed to within 1 Å of one place, so it makes no hop between them."}, {"member": "Hf", "note": "The guest hardly rests at its start, as its path rises by under 0.05 eV, on the band or in the single points."}, {"member": "Ta", "note": "Beside the vacancy the guest led to an arrangement that is lower for the host's own atom too, and that gain would count as binding."}, {"member": "W", "note": "Beside the vacancy the guest led to an arrangement that is lower for the host's own atom too, and that gain would count as binding."}, {"member": "Re", "r²SCAN": 0.76, "PBEsol": 0.76, "RPBE": 0.7}, {"member": "Ir", "PBEsol": -0.19, "RPBE": -0.18}, {"member": "Pt", "note": "The guest hardly rests at its start, as its path rises by under 0.05 eV, on the band or in the single points."}, {"member": "Au", "note": "Beside the vacancy the guest led to an arrangement that is lower for the host's own atom too, and that gain would count as binding."}]}]}